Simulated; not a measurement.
{"step": "AlH(CH3)2* → AlH(CH3)* + CH3*", "covered_by": "acac*, 4 in the cell, or 2.5 a nm²", "abbreviations": {"acac": "acetylacetonate, C5H7O2"}, "face": "RuAl(100)", "about": "Part of a network of reactions for the thermal atomic layer deposition of RuAl on itself. The slab was cut from the crystal at rev-vdW-DF2's lattice (a = 2.993 Å), and is 8.8 Å thick, with its lowest 57% of atoms held and Al outermost. In rev-vdW-DF2 it had the lowest surface energy of 8 endings of 5 low-index faces that aren't polar, each in its smallest cell, at chemical potentials midway between those of the film's equilibria with its two neighbouring solids. In rev-vdW-DF2's tests of this slab with Cl, CO and an adatom, a finer k-mesh than the energies' moved an energy of adsorption by up to 0.02 eV (0.9%), a wider cell (where the site was the same) by 0.02 eV (0.9%), and more held layers by 0.02 eV (1.2%), where the percentages are of those energies' mean size.", "method": "Plane-wave PAW DFT in our DFT code. rev-vdW-DF2 made the structures and vibrations, from starts that learned potentials proposed, and r²SCAN+rVV10, optB88-vdW and RPBE are single points on those structures. optB88-vdW is close kin to rev-vdW-DF2, so their agreement shows little. RPBE has no dispersion, so it binds large fragments too weakly, to the slab and to each other. A star marks what is adsorbed. Energies are electronic, with no zero-point energy unless they say so. PET-MAD ran with D3 dispersion. The slab is Al72Ru54, with its lowest 72 atoms held, in a cell of 1.61 nm² by 27.5 Å, with a dipole correction. Its k-mesh is 2×2 shifted for structures and 3×3 for energies, which are extrapolated from a Gaussian smearing of 0.2 eV. Each energy had a search for lower electronic states. rev-vdW-DF2's also tested for a magnet, and the other methods have spin only where it found one. In a bond or a structure the slab's atoms are marked (s) and the layer's (l), and z is from the slab's highest atom under the layer alone. Atoms count as bonded within 1.22 times the sum of their covalent radii plus 0.1 Å, and hollows of different stacking aren't told apart. Wavenumbers are with the slab held still, so by the reduced mass the stretch of a bond to one of its atoms is too low, by up to about half where that atom is much the lighter. The layer is held still too, so the stretch of a heavy atom's bond to one of its light atoms can be several times too low. The layer's copies are spectators, and whatever the equation names is added to them. Every structure has that same count, which stay whole on the slab but are arranged anew, and its energy is taken against the layer alone, as its own search arranged it, which needn't be the lowest way. What is added can squeeze the spectators into the rest of a small cell, which can cost more than on a wide face at this coverage. Only a metal atom that is added, bare or in a complex, may bond to spectators, and not if one of its ligands is their like. Any other bond to one counts as another species, and so as another step. Whether such a layer would form, or last at a process's temperature, isn't tested here. Each reactant and product is at its lowest found, in a cell of its own with the whole layer. But AlH(CH3)2* was sought by landing the free molecule, so a lower form may lie behind a barrier. A path may pass through such a form, and the values still count from the given one.", "the_layer_alone_in_rev-vdW-DF2": {"copies_by_their_bonds": {"O to 1 Al (×2)": 3, "C to 1 Al; O to 1 Al (×2)": 1}}, "search": "The learned potential PET-MAD began 18 scans and 40 guesses with the bonds half made, tried tops in 64 further arrangements of the spectators, and refined the lowest. DFT tried 3 of its lowest paths, and a lower one may exist. Moves between sites, of the spectators too, are taken to be faster than the step.", "known_errors": ["Against 15 barriers of small molecules on Ru, Rh, Ir and NiAl, derived from measurements (three are those of functionals that match molecular beams, one of them RPBE), the mean absolute error was 0.41 eV (46% of the mean size) in rev-vdW-DF2, 0.50 (55%) in r²SCAN+rVV10, 0.35 (39%) in optB88-vdW and 0.16 (18%) in RPBE. On average rev-vdW-DF2 put the 7 from the gas 0.56 eV (77%) too low, the 5 splittings on the surface 0.29 eV (31%) too low and the 3 recombinations 0.28 eV (22%) too high. In rev-vdW-DF2, 29 differences between them of over 0.2 eV (0.87 on average) were 58% off, and 86% had the right sign. So rev-vdW-DF2 missed our pass mark (0.2 eV and 25%, with differences under 50% off and 85% right in sign). RPBE met it. Trends between faces are barely tested. No measured case had a halogen, a precursor or a large ligand, or was on Mo or a silicide.", "In all 26 whole reactions that were checked against tabulated enthalpies (of metal halides, carbonyls and RuO₄), all four methods put the way from the gaseous precursor to the film too far uphill, by a mean 1.6 to 1.9 eV a molecule (47% to 57% of the mean size). Their spread doesn't show this error, and how it's shared among the steps is unknown.", "That check is of clean faces. Among spectators only two values were checked, water's binding among O on Ru and CO's barrier to burning among O on Rh (with 0.44 of a layer, against the measured 0.5), and the mean absolute error was 0.18 eV (20% of the mean size) in rev-vdW-DF2, 0.33 (37%) in r²SCAN+rVV10, 0.18 (21%) in optB88-vdW and 0.27 (30%) in RPBE. These are too few for a pass.", "A lower arrangement may exist. A fragment that is no step's reactant has seldom had such a start.", "Of 161 random states and tops on covered faces, a search twice as long from another seed found one lower by over 0.1 eV for 29 (18%), by 1.12 eV at most, and only a higher one for 25. It found one for 1 of the 2 that had none.", "In 14 random cases with no spin in the narrower cells, VASP's r²SCAN+rVV10 gave the saddles' heights over their two ends within 0.008 eV of this program's on average (1.0% of their mean size), and 0.04 eV at worst."], "outcome": "The top is a saddle that was converged on DFT's forces, with a negative curvature along its mode. DFT relaxations from its two sides gave the structures before and after it. Those could stop at 0.05 eV/Å, so either may be a shelf and no true minimum.", "top_above_the_reactants_eV": {"covered": {"r²SCAN+rVV10": 1.31, "optB88-vdW": 1.11, "RPBE": 1.08}, "clean": {"rev-vdW-DF2": 0.67, "r²SCAN+rVV10": 0.81, "optB88-vdW": 0.65, "RPBE": 0.69}}, "top_above_the_free_molecule_eV": {"covered": {"r²SCAN+rVV10": -0.64, "optB88-vdW": -0.49, "RPBE": 0.59, "signs": "differ, but only by RPBE's"}, "clean": {"rev-vdW-DF2": -1.32, "r²SCAN+rVV10": -1.43, "optB88-vdW": -1.32, "RPBE": -0.59}}, "top_above_the_products_eV": {"covered": {"r²SCAN+rVV10": 1.97, "optB88-vdW": 2.01, "RPBE": 1.77}, "clean": {"rev-vdW-DF2": 0.17, "r²SCAN+rVV10": 0.09, "optB88-vdW": 0.21, "RPBE": 0.34}}, "reaction_energy_eV": {"covered": {"rev-vdW-DF2": -0.84, "r²SCAN+rVV10": -0.66, "optB88-vdW": -0.89, "RPBE": -0.69, "range": "0.23 eV, 30% of their mean size (0.23 eV without RPBE)", "signs": "agree"}, "clean": {"rev-vdW-DF2": 0.5, "r²SCAN+rVV10": 0.72, "optB88-vdW": 0.45, "RPBE": 0.34}}, "rise_of_the_top_from_the_clean_face_eV": {"r²SCAN+rVV10": 0.78, "optB88-vdW": 0.83, "RPBE": 1.19, "signs": "agree"}, "entrance": "PET-MAD pressed the molecule through the layer onto the slab and lifted it off in several ways, and DFT relaxed only the highest point of the lowest one or two, with the height of its centre held and springs that keep its bonds from stretching far, which can raise it. A point whose layer then moved by over 0.8 Å is passed over, so the easiest way in may be lower. It lay 5.5 Å from the slab, and at -0.19 eV against the free molecule in rev-vdW-DF2. So no clear barrier over the gas was seen, but the potential may hide one further in. The layer moved by up to 0.7 Å in that relaxation, so a point further in may lie higher.", "rates": {"about": "By transition-state theory, at kT/h over the highest in free energy of the top and the two sides, with no tunnelling, diffusion or count of equivalent paths. Where two fragments meet, a constant is per site, and is to be multiplied by both coverages. The adsorbate's atoms vibrate harmonically on a rigid slab, with imaginary modes and those under 50 cm⁻¹ raised to that, which understates the entropy of what is loosely bound. They leave out the layer's own vibrations and the entropy of its arrangements.", "°C": [200, 300, 400], "forward": {"rev-vdW-DF2_zero_point_change_to_the_top_eV": -0.03, "rev-vdW-DF2_prefactor_over_the_top_at_300_°C_per_s": "4.8e+12", "log10_rate_constant_per_s": {"rev-vdW-DF2": [0.8, 2.9, 4.4], "r²SCAN+rVV10": [-1.0, 1.4, 3.1], "optB88-vdW": [1.1, 3.1, 4.6], "RPBE": [1.5, 3.5, 4.9], "range": [2.5, 2.1, 1.8], "range_without_RPBE": [2.1, 1.7, 1.5]}}, "backward": {"rev-vdW-DF2_zero_point_change_to_the_top_eV": -0.03, "rev-vdW-DF2_prefactor_over_the_top_at_300_°C_per_s": "4.9e+12", "log10_rate_constant_per_s": {"rev-vdW-DF2": [-8.2, -4.5, -1.9], "r²SCAN+rVV10": [-8.1, -4.4, -1.8], "optB88-vdW": [-8.4, -4.7, -2.1], "RPBE": [-5.9, -2.6, -0.3], "range": [2.5, 2.1, 1.8], "range_without_RPBE": [0.3, 0.3, 0.3]}}, "from_the_gas": {"about": "Of an ideal gas that is trapped at every collision, and then either leaves or takes this step, on 15 sites a nm². It assumes a free way to where the path begins, which may be a ready hole in the layer, so the real chance may be orders of magnitude lower.", "collisions_per_site_and_s_at_10_Pa": [11000.0, 9600.0, 8900.0], "log10_chance_per_collision_if_the_way_in_is_free": {"rev-vdW-DF2": [-2.9, -3.4, -3.8], "r²SCAN+rVV10": [-0.4, -1.2, -1.8], "optB88-vdW": [-1.7, -2.5, -3.0], "RPBE": [-13.3, -12.0, -11.1], "range": [12.9, 10.8, 9.3], "range_without_RPBE": [2.5, 2.2, 2.0]}}}, "in_rev-vdW-DF2": {"apart": {"AlH(CH3)2*": "Al to 4 Al and 1 Ru; C to 1 Al; H to 1 Al", "AlH(CH3)*": "Al to 4 Al and 1 Ru; H to 1 Al; Al to a spectator's O (×2)", "CH3*": "C to 1 Al"}, "along_the_path": {"before": {"eV_against_the_top_on_the_structures_mesh": -0.92, "parting_Al1–C2_Å": 2.09, "bonded": "Al to 4 Al and 1 Ru; C to 1 Al; H to 1 Al"}, "top": {"eV_against_the_top_on_the_structures_mesh": 0.0, "parting_Al1–C2_Å": 3.63, "bonded": "Al to 4 Al and 1 Ru; C to 2 Al; H to 1 Al"}, "after": {"eV_against_the_top_on_the_structures_mesh": -0.63, "parting_Al1–C2_Å": 4.91, "bonded": "Al to 4 Al and 1 Ru; C to 1 Al; H to 1 Al"}}, "at_the_top": {"bonds_to_the_slab_Å": {"Al1–Ru(s)": [2.47], "Al1–Al(s)": [2.55, 2.82, 2.83, 3.07], "C2–Al(s)": [2.23, 2.36], "H10–Al(s)": [1.75]}, "own_bonds_Å": {"Al1–C6": 1.99, "Al1–H10": 1.75}, "bader_charge_e": -0.59, "bader_charges_e": {"Al1": 1.79, "C2": -0.77, "C6": -0.69}, "work_function_eV": {"the_layer_alone": 2.97, "with_it": 2.71}, "wavenumbers_cm-1": "183i 124 134 162 185 214 234 238 244 331 377 579 594 608 624 641 1134 1157 1286 1347 1358 1376 1398 1400 2849 2924 2935 2995 3004 3011", "to_the_nearest_spectators_Å": ["H10–H(l) 2.29", "H9–H(l) 2.54", "H3–H(l) 2.63"], "structure_Å": "Al1 0.00 0.00 1.48; C2 3.26 -1.57 1.81; H3 4.21 -2.05 2.15; H4 2.43 -2.16 2.23; H5 3.32 -0.59 2.31; C6 0.34 -0.53 3.36; H7 -0.38 -0.04 4.04; H8 0.31 -1.61 3.55; H9 1.35 -0.17 3.65; H10 -0.06 1.74 1.68; Ru(s) 0.02 -0.31 -0.97; Al(s) -2.29 -0.24 -0.14; Al(s) -0.06 2.04 -0.04; Al(s) 2.35 -0.42 -0.04; Al(s) -0.04 -2.59 -0.17; Al(s) 4.12 -2.34 -0.10; H(l) -0.50 3.00 3.54; H(l) 2.21 2.22 3.80; H(l) 4.74 -4.40 3.21"}}, "notes": ["Some of the clean face's values are from a cell of another width."], "run_times": ["a search for a fragment's layers with the learned potential PET-MAD (266 atoms): 10,473 s on 16 vCPUs (AMD EPYC).", "anneals by molecular dynamics, and relaxations with a learned potential, and not DFT (182 atoms): 135 s on one shared H100.", "relaxations with a learned potential, and not DFT (182 atoms): 2 s on one shared H100.", "rev-vdW-DF2 relaxation of a slab in our DFT code, 5 runs (182 atoms): 631 to 1,521 s each on 16 vCPUs (AMD EPYC).", "rev-vdW-DF2 single point on a slab in our DFT code, with a search for lower electronic states, 4 runs (182 to 192 atoms): 48 to 1,594 s each on 16 vCPUs (AMD EPYC, Intel Xeon).", "a search for a fragment's poses with the learned potential PET-MAD (136 atoms): 1,390 s on 16 vCPUs (Intel Xeon).", "a search for a step's saddles with the learned potential PET-MAD, 2 runs (136 to 192 atoms): 2,145 to 3,883 s each on 16 vCPUs (AMD EPYC).", "a search for a fragment's poses among spectators with the learned potential PET-MAD (192 atoms): 2,422 s on 16 vCPUs (AMD EPYC).", "rev-vdW-DF2 search for a saddle and its ends in our DFT code, with the learned potential PET-MAD choosing the steps (192 atoms): 2,402 s on 16 vCPUs (AMD EPYC).", "r²SCAN+rVV10 single point on a slab in our DFT code, with a search for lower electronic states, 2 runs (182 to 192 atoms): 230 to 284 s each on 16 vCPUs (AMD EPYC).", "optB88-vdW single point on a slab in our DFT code, with a search for lower electronic states, 2 runs (182 to 192 atoms): 130 to 203 s each on 16 vCPUs (AMD EPYC, Intel Xeon).", "RPBE single point on a slab in our DFT code, with a search for lower electronic states, 2 runs (182 to 192 atoms): 83 to 90 s each on 16 vCPUs (AMD EPYC).", "rev-vdW-DF2 force constants of an adsorbate by finite differences in our DFT code, 2 runs (192 atoms): 2,904 to 3,059 s each on 16 vCPUs (Intel Xeon)."]}